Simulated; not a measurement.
{"material": "monolayer GeSe on Ti₂CCl₂", "family": "contacts to monolayer semiconductors", "design": {"channel": "GeSe", "contact": "Ti2CCl2", "face": null}, "system": "monolayer GeSe on Ti₂CCl₂", "channel": "GeSe", "contact": "Ti₂CCl₂", "contact_structure": "chlorine-ended MXene", "contact_face": "(0001)", "method": "One unstrained sheet on a slab of the contact, relaxed in r²SCAN+rVV10 by our DFT code, with 0.1 eV of Gaussian smearing, from a structure that the learned potential PET-MAD had chosen and relaxed. The free sheet's HSE06 band edges, with spin–orbit shifts from r²SCAN in VASP, are placed by the electrostatic potential at the sheet's innermost atoms. The values are the cells' weighted mean.", "check_against_measurements": {"summary": "Against published spectra of 18 monolayers on clean conductors (such as those of Bruix et al.), hole barriers were 0.20 eV off (root mean square, and 0.64 at worst), and the change from one channel to another 0.13 eV off, while three monolayer transistors' electron barriers (Xing et al. and Liu et al.) were 0.16 to 0.63 eV under the calculated ones. The change from one contact to another is much less sure: in those spectra it was 0.23 eV off, no better than predicting no change (0.20), and in devices, mostly of thicker flakes that were calculated as one sheet, it was 0.34 eV off against 0.42, a gain that rests on one laboratory's series, with only 5 of 14 large calculated changes measured at half their size or more. One more measured contact gave no result, as its relaxation didn't settle. A later comparison, with one spectrum each of MoSSe, WSSe, PtTe₂, phosphorene, arsenene and PbI₂ (such as that of Sakano et al.), was worse: their hole barriers were 0.38 eV off (0.73 for phosphorene), and a change of channel 0.41 eV, against 0.73 for predicting none. Beyond those, only the dichalcogenides of Mo and W, PtSe₂, InSe and GaSe were compared. The other properties, the metallic compounds and most of the other contacts weren't.", "properties": {"electron barrier": {"bar": "missed, with an error of 0.23 eV in a change of contact in spectra, against 0.20 for predicting no change, though it met the bar in devices and, over all the spectra, for a change of channel", "least_change_taken_as_resolved": "0.45 eV"}, "hole barrier": {"bar": "missed, with an error of 0.23 eV in a change of contact in spectra, against 0.20 for predicting no change, though it met the bar in devices and, over all the spectra, for a change of channel", "least_change_taken_as_resolved": "0.45 eV"}}, "failed": {"a barrier's change between two contacts, against spectra": "an error in a change of 0.23 eV, against a bar of 0.40 and 0.20 for predicting no change, though it beat that against devices"}}, "limits": "This is an ideal, clean and static contact to an undoped sheet, unlike a metal that is evaporated straight onto one. The free sheet's edges are moved rigidly, which leaves out the contact's screening of the gap and the mixing of their states. Barriers read from transistors can be far lower. Only pure Fe, Co and Ni have spin, and no charge density wave is looked for, though a contact's free top layer can relax into one. The sheet can shift one thin slab's work function by up to about 0.3 eV.", "definitions": "The electron barrier is the sheet's conduction edge less the Fermi level, and the hole barrier the Fermi level less its valence edge. The spacing is between the two facing planes of atoms. The work of separation parts the two without letting either relax.", "free_sheet": {"structure": "puckered", "lattice_A": [3.768, 4.628], "ionisation_energy_eV": 5.114, "electron_affinity_eV": 3.244}, "values": {"electron_barrier_eV": 1.377, "hole_barrier_eV": 0.493, "work_function_of_slab_underside_eV": 4.562, "vacuum_level_change_on_adding_sheet_eV": 0.086, "rigid_work_of_separation_J_per_m2": 0.271, "spacing_between_outer_planes_A": 3.402}, "cells": [{"contact_thickness": "2 layers", "contact_strains": [0.0151, -0.0403], "area_A2": 104.64, "weight": 1, "values": {"electron_barrier_eV": 1.377, "hole_barrier_eV": 0.493, "work_function_of_slab_underside_eV": 4.562, "vacuum_level_change_on_adding_sheet_eV": 0.086, "rigid_work_of_separation_J_per_m2": 0.271, "spacing_between_outer_planes_A": 3.402}, "largest_force_eV_per_A": 0.01, "structure_from_learned_potential": {"cell_A": [[0.0, 9.256, 0.0], [-11.305, 0.0, 0.0], [0.0, 0.0, 34.452]], "symbols": ["Ge", "Ge", "Se", "Se", "Ge", "Ge", "Se", "Se", "Ge", "Ge", "Se", "Se", "Ge", "Ge", "Se", "Se", "Ge", "Ge", "Se", "Se", "Ge", "Ge", "Se", "Se", "Cl", "Cl", "Cl", "Cl", "Cl", "Cl", "Cl", "Cl", "Cl", "Cl", "Cl", "Cl", "Ti", "Ti", "Ti", "Ti", "Ti", "Ti", "Ti", "Ti", "Ti", "Ti", "Ti", "Ti", "C", "C", "C", "C", "C", "C", "C", "C", "C", "C", "C", "C", "Ti", "Ti", "Ti", "Ti", "Ti", "Ti", "Ti", "Ti", "Ti", "Ti", "Ti", "Ti", "Cl", "Cl", "Cl", "Cl", "Cl", "Cl", "Cl", "Cl", "Cl", "Cl", "Cl", "Cl", "Cl", "Cl", "Cl", "Cl", "Cl", "Cl", "Cl", "Cl", "Cl", "Cl", "Cl", "Cl", "Ti", "Ti", "Ti", "Ti", "Ti", "Ti", "Ti", "Ti", "Ti", "Ti", "Ti", "Ti", "C", "C", "C", "C", "C", "C", "C", "C", "C", "C", "C", "C", "Ti", "Ti", "Ti", "Ti", "Ti", "Ti", "Ti", "Ti", "Ti", "Ti", "Ti", "Ti", "Cl", "Cl", "Cl", "Cl", "Cl", "Cl", "Cl", "Cl", "Cl", "Cl", "Cl", "Cl"], "positions_A": [[-12.3, 2.393, 24.835], [-10.405, 4.718, 27.437], [-12.293, 2.99, 27.283], [-10.405, 5.291, 24.976], [-12.281, 7.041, 24.841], [-10.406, 9.357, 27.437], [-12.282, 7.613, 27.295], [-10.4, 9.927, 24.972], [-8.519, 2.415, 24.842], [-6.636, 4.717, 27.436], [-8.519, 2.981, 27.295], [-6.637, 5.293, 24.975], [-8.521, 7.033, 24.857], [-6.637, 9.357, 27.436], [-8.52, 7.621, 27.307], [-6.641, 9.924, 24.97], [-4.74, 2.39, 24.832], [-2.869, 4.729, 27.432], [-4.746, 2.988, 27.28], [-2.869, 5.314, 24.974], [-4.759, 7.043, 24.843], [-2.868, 9.342, 27.452], [-4.757, 7.614, 27.296], [-2.867, 9.897, 24.99], [-5.707, 0.002, 21.411], [-8.537, 1.54, 21.409], [-0.063, 0.002, 21.411], [-2.884, 1.546, 21.408], [-5.717, 3.088, 21.409], [-8.537, 4.632, 21.413], [-0.053, 3.088, 21.408], [-2.884, 4.627, 21.405], [-5.71, 6.171, 21.41], [-8.537, 7.718, 21.403], [-0.059, 6.17, 21.41], [-2.884, 7.714, 21.415], [-4.74, 7.717, 19.734], [-7.564, 0.003, 19.73], [-10.395, 7.717, 19.732], [-1.914, 0.002, 19.734], [-4.743, 1.546, 19.733], [-7.569, 3.09, 19.733], [-10.395, 1.545, 19.732], [-1.914, 3.089, 19.732], [-4.74, 4.63, 19.732], [-7.568, 6.173, 19.732], [-10.391, 4.631, 19.732], [-1.916, 6.173, 19.734], [-3.797, -0.0, 18.616], [-6.624, 1.543, 18.615], [-9.45, -0.001, 18.615], [-0.972, 1.542, 18.615], [-3.798, 3.085, 18.615], [-6.624, 4.627, 18.615], [-9.45, 3.085, 18.615], [-0.971, 4.628, 18.615], [-3.798, 6.17, 18.615], [-6.624, 7.712, 18.616], [-9.45, 6.171, 18.615], [-0.972, 7.713, 18.615], [-5.68, 0.002, 17.494], [-8.507, 1.544, 17.494], [-0.029, 0.002, 17.493], [-2.855, 1.544, 17.494], [-5.681, 3.087, 17.493], [-8.507, 4.63, 17.494], [-0.028, 3.087, 17.493], [-2.855, 4.63, 17.493], [-5.681, 6.172, 17.494], [-8.507, 7.715, 17.492], [-0.029, 6.172, 17.494], [-2.855, 7.715, 17.494], [-4.71, 7.713, 15.821], [-7.537, 0.0, 15.821], [-10.363, 7.713, 15.821], [-1.884, 0.0, 15.821], [-4.71, 1.543, 15.821], [-7.537, 3.085, 15.821], [-10.363, 1.543, 15.821], [-1.884, 3.085, 15.821], [-4.71, 4.628, 15.821], [-7.537, 6.17, 15.821], [-10.363, 4.628, 15.821], [-1.884, 6.17, 15.821], [-5.652, 0.0, 12.598], [-8.479, 1.543, 12.598], [0.0, 0.0, 12.598], [-2.826, 1.543, 12.598], [-5.652, 3.085, 12.598], [-8.479, 4.628, 12.598], [0.0, 3.085, 12.598], [-2.826, 4.628, 12.598], [-5.652, 6.17, 12.598], [-8.479, 7.713, 12.598], [0.0, 6.17, 12.598], [-2.826, 7.713, 12.598], [-4.71, 7.713, 10.919], [-7.537, 0.0, 10.919], [-10.363, 7.713, 10.919], [-1.884, 0.0, 10.919], [-4.71, 1.543, 10.919], [-7.537, 3.085, 10.919], [-10.363, 1.543, 10.919], [-1.884, 3.085, 10.919], [-4.71, 4.628, 10.919], [-7.537, 6.17, 10.919], [-10.363, 4.628, 10.919], [-1.884, 6.17, 10.919], [-3.768, 0.0, 9.799], [-6.594, 1.543, 9.799], [-9.421, 0.0, 9.799], [-0.942, 1.543, 9.799], [-3.768, 3.085, 9.799], [-6.594, 4.628, 9.799], [-9.421, 3.085, 9.799], [-0.942, 4.628, 9.799], [-3.768, 6.17, 9.799], [-6.594, 7.713, 9.799], [-9.421, 6.17, 9.799], [-0.942, 7.713, 9.799], [-5.652, 0.0, 8.678], [-8.479, 1.543, 8.678], [0.0, 0.0, 8.678], [-2.826, 1.543, 8.678], [-5.652, 3.085, 8.678], [-8.479, 4.628, 8.678], [0.0, 3.085, 8.678], [-2.826, 4.628, 8.678], [-5.652, 6.17, 8.678], [-8.479, 7.713, 8.678], [0.0, 6.17, 8.678], [-2.826, 7.713, 8.678], [-4.71, 7.713, 7.0], [-7.537, 0.0, 7.0], [-10.363, 7.713, 7.0], [-1.884, 0.0, 7.0], [-4.71, 1.543, 7.0], [-7.537, 3.085, 7.0], [-10.363, 1.543, 7.0], [-1.884, 3.085, 7.0], [-4.71, 4.628, 7.0], [-7.537, 6.17, 7.0], [-10.363, 4.628, 7.0], [-1.884, 6.17, 7.0]]}, "structure_after_dft": {"cell_A": [[0.0, 9.256, 0.0], [-11.305, 0.0, 0.0], [0.0, 0.0, 34.452]], "symbols": ["Ge", "Ge", "Se", "Se", "Ge", "Ge", "Se", "Se", "Ge", "Ge", "Se", "Se", "Ge", "Ge", "Se", "Se", "Ge", "Ge", "Se", "Se", "Ge", "Ge", "Se", "Se", "Cl", "Cl", "Cl", "Cl", "Cl", "Cl", "Cl", "Cl", "Cl", "Cl", "Cl", "Cl", "Ti", "Ti", "Ti", "Ti", "Ti", "Ti", "Ti", "Ti", "Ti", "Ti", "Ti", "Ti", "C", "C", "C", "C", "C", "C", "C", "C", "C", "C", "C", "C", "Ti", "Ti", "Ti", "Ti", "Ti", "Ti", "Ti", "Ti", "Ti", "Ti", "Ti", "Ti", "Cl", "Cl", "Cl", "Cl", "Cl", "Cl", "Cl", "Cl", "Cl", "Cl", "Cl", "Cl", "Cl", "Cl", "Cl", "Cl", "Cl", "Cl", "Cl", "Cl", "Cl", "Cl", "Cl", "Cl", "Ti", "Ti", "Ti", "Ti", "Ti", "Ti", "Ti", "Ti", "Ti", "Ti", "Ti", "Ti", "C", "C", "C", "C", "C", "C", "C", "C", "C", "C", "C", "C", "Ti", "Ti", "Ti", "Ti", "Ti", "Ti", "Ti", "Ti", "Ti", "Ti", "Ti", "Ti", "Cl", "Cl", "Cl", "Cl", "Cl", "Cl", "Cl", "Cl", "Cl", "Cl", "Cl", "Cl"], "positions_A": [[-12.309, 2.391, 24.689], [-10.414, 4.72, 27.268], [-12.297, 2.984, 27.146], [-10.409, 5.284, 24.805], [-12.284, 7.041, 24.684], [-10.402, 9.357, 27.269], [-12.277, 7.617, 27.145], [-10.396, 9.941, 24.805], [-8.521, 2.437, 24.697], [-6.629, 4.72, 27.269], [-8.522, 2.995, 27.16], [-6.635, 5.284, 24.807], [-8.521, 7.022, 24.712], [-6.641, 9.355, 27.27], [-8.522, 7.617, 27.169], [-6.648, 9.939, 24.808], [-4.735, 2.389, 24.686], [-2.869, 4.72, 27.286], [-4.746, 2.984, 27.143], [-2.868, 5.317, 24.829], [-4.76, 7.04, 24.681], [-2.87, 9.335, 27.284], [-4.766, 7.615, 27.141], [-2.869, 9.886, 24.826], [-5.711, -0.002, 21.35], [-8.542, 1.538, 21.349], [-0.069, -0.001, 21.351], [-2.89, 1.548, 21.349], [-5.724, 3.087, 21.35], [-8.543, 4.629, 21.358], [-0.057, 3.087, 21.35], [-2.89, 4.624, 21.344], [-5.716, 6.171, 21.348], [-8.543, 7.717, 21.342], [-0.064, 6.17, 21.348], [-2.891, 7.712, 21.36], [-4.75, 7.714, 19.667], [-7.574, -0.0, 19.664], [-10.406, 7.715, 19.665], [-1.925, -0.001, 19.668], [-4.753, 1.543, 19.667], [-7.579, 3.087, 19.667], [-10.406, 1.541, 19.666], [-1.924, 3.086, 19.665], [-4.751, 4.627, 19.666], [-7.58, 6.169, 19.666], [-10.401, 4.628, 19.666], [-1.927, 6.171, 19.667], [-3.8, 0.0, 18.571], [-6.627, 1.544, 18.57], [-9.452, -0.0, 18.569], [-0.974, 1.542, 18.57], [-3.8, 3.085, 18.569], [-6.627, 4.628, 18.57], [-9.453, 3.085, 18.57], [-0.973, 4.629, 18.57], [-3.8, 6.17, 18.57], [-6.626, 7.712, 18.57], [-9.453, 6.171, 18.57], [-0.975, 7.713, 18.57], [-5.675, 0.0, 17.473], [-8.502, 1.543, 17.474], [-0.024, 0.0, 17.473], [-2.849, 1.542, 17.474], [-5.676, 3.085, 17.473], [-8.502, 4.628, 17.473], [-0.022, 3.085, 17.474], [-2.849, 4.628, 17.473], [-5.675, 6.17, 17.474], [-8.502, 7.713, 17.473], [-0.023, 6.171, 17.474], [-2.849, 7.713, 17.474], [-4.71, 7.713, 15.791], [-7.537, 0.0, 15.791], [-10.363, 7.713, 15.791], [-1.884, 0.0, 15.791], [-4.71, 1.543, 15.791], [-7.537, 3.085, 15.791], [-10.363, 1.543, 15.791], [-1.884, 3.085, 15.791], [-4.71, 4.628, 15.791], [-7.537, 6.17, 15.791], [-10.363, 4.628, 15.791], [-1.884, 6.17, 15.791], [-5.652, 0.0, 12.682], [-8.479, 1.543, 12.682], [0.0, 0.0, 12.682], [-2.826, 1.543, 12.682], [-5.652, 3.085, 12.682], [-8.479, 4.628, 12.682], [0.0, 3.085, 12.682], [-2.826, 4.628, 12.682], [-5.652, 6.17, 12.682], [-8.479, 7.713, 12.682], [0.0, 6.17, 12.682], [-2.826, 7.713, 12.682], [-4.71, 7.713, 10.998], [-7.537, 0.0, 10.998], [-10.363, 7.713, 10.998], [-1.884, 0.0, 10.998], [-4.71, 1.543, 10.998], [-7.537, 3.085, 10.998], [-10.363, 1.543, 10.998], [-1.884, 3.085, 10.998], [-4.71, 4.628, 10.998], [-7.537, 6.17, 10.998], [-10.363, 4.628, 10.998], [-1.884, 6.17, 10.998], [-3.768, 0.0, 9.902], [-6.594, 1.543, 9.902], [-9.421, 0.0, 9.902], [-0.942, 1.543, 9.902], [-3.768, 3.085, 9.902], [-6.594, 4.628, 9.902], [-9.421, 3.085, 9.902], [-0.942, 4.628, 9.902], [-3.768, 6.17, 9.902], [-6.594, 7.713, 9.902], [-9.421, 6.17, 9.902], [-0.942, 7.713, 9.902], [-5.652, 0.0, 8.806], [-8.479, 1.543, 8.806], [0.0, 0.0, 8.806], [-2.826, 1.543, 8.806], [-5.652, 3.085, 8.806], [-8.479, 4.628, 8.806], [0.0, 3.085, 8.806], [-2.826, 4.628, 8.806], [-5.652, 6.17, 8.806], [-8.479, 7.713, 8.806], [0.0, 6.17, 8.806], [-2.826, 7.713, 8.806], [-4.71, 7.713, 7.121], [-7.537, 0.0, 7.121], [-10.363, 7.713, 7.121], [-1.884, 0.0, 7.121], [-4.71, 1.543, 7.121], [-7.537, 3.085, 7.121], [-10.363, 1.543, 7.121], [-1.884, 3.085, 7.121], [-4.71, 4.628, 7.121], [-7.537, 6.17, 7.121], [-10.363, 4.628, 7.121], [-1.884, 6.17, 7.121]]}}], "run_times": ["starting structure from the learned potential PET-MAD (144 atoms): 73 s on 16 vCPUs (AMD EPYC).", "r²SCAN+rVV10 relaxation in our DFT code (144 atoms): 630 s on 60 vCPUs (AMD EPYC).", "r²SCAN+rVV10 single point in our DFT code (144 atoms): 734 s on 60 vCPUs (Intel Xeon).", "r²SCAN+rVV10 single points on the whole and its two parts in our DFT code (144 atoms): 123 s on 60 vCPUs (AMD EPYC)."]}